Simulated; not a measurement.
{"material": "amorphous Al₅₄Lu₄₆ oxynitride with 19% N", "family": "amorphous high-κ oxides", "design": {"base": "Al", "second": "Lu", "second_percent": 46, "third": null, "third_percent": 0, "fourth": null, "fourth_percent": 0, "nitrogen": 19}, "nominal_atomic_percent": {"Al": 22.79, "Lu": 19.41, "N": 10.98, "O": 46.82}, "method": "One cell of this glass, which learned potentials quenched from the melt and DFT then relaxed. One cell's values scatter about the glass's. Springs kept the hot anions from pairing. So fast a quench leaves more disorder than a real glass has, and the composition may really crystallise or unmix. VASP then calculated the cells in r²SCAN+rVV10 at one k-point, without spin. A cell counts as relaxed if no force is over 0.15 eV/Å. A learned potential proposes how the ions follow a strain or a field, and directions in which it slides are pinned. That can leave one cell's modulus a fifth too high. The moduli are Voigt's averages, an upper bound. Neighbours are counted within 1.32 times the cation's usual distance to its three nearest anions, and their means are over the cations. The mean bond length averages each kind of bond's median. The formation energy is from the elements' crystals and molecules, whose runs had their own cutoff and k-meshes, with no correction. The electrons' responses are plain r²SCAN's. The spectrum is of independent electrons on a finer mesh, with the empty bands raised by HSE06's shift. Tauc's line is fitted where α is 30,000 to 200,000 per cm, and no gap is given where it ends well below the cells' lowest transitions. The index is at 633 nm, from ε∞ in a finite field, with that spectrum's dispersion.", "check_against_measurements": {"summary": "Against measurements on dense films and bulk glasses of oxides and oxynitrides, this method's mean error, and its root-mean-square error in a change, were: density 1% low and 5% (45 cases); Young's modulus 18% low and 21% (29 cases); index 1% high and 3% (34 cases); dielectric constant κ 3% low and 37% (76 cases); Tauc gap 13% low and 23% (31 cases, and 1 with no value). Over amorphous materials of all sorts, they were 1% high and 2% for 50 bond lengths, and 1% high and 13% for 53 coordination numbers. No formation energy or thermal conductivity was compared.", "properties": {"density": {"bar": "met", "least_change_taken_as_resolved": "12%"}, "Young's modulus": {"bar": "missed, with an error in a change of 21% (23% among films), against a bar of 11% and 64% for predicting no change", "least_change_taken_as_resolved": "26%"}, "refractive index": {"bar": "missed, with an error in a change of 4.1% among films, against a bar of 3.5% and 19% for predicting no change", "least_change_taken_as_resolved": "7%"}, "dielectric constant κ": {"bar": "missed, with an error in a change of 37% (45% among films), against a bar of 15% and 90% for predicting no change", "least_change_taken_as_resolved": "57%"}, "Tauc gap": {"bar": "missed, with an error in a change of 23%, against a bar of 9% and 39% for predicting no change", "least_change_taken_as_resolved": "26%"}, "mean bond length": {"bar": "missed, with an error in a change of 2.7% among films, against a bar of 2% and 22% for predicting no change", "least_change_taken_as_resolved": "4%"}, "mean coordination number": {"bar": "missed, with an error in a change of 13% (15% among films), against a bar of 10% and 69% for predicting no change", "least_change_taken_as_resolved": "17%"}}}, "atoms_in_the_cell": {"Al": 24, "Lu": 19, "N": 11, "O": 48}, "density_g_per_cm3": 6.318, "youngs_modulus_gpa": 134.518, "mean_coordination": 5.0, "mean_bond_length_angstrom": 2.05, "formation_energy_ev_per_atom": -3.052, "static_dielectric_constant": 11.88, "refractive_index": 1.924, "tauc_gap_ev": 4.359, "bulk_modulus_gpa": 98.117, "shear_modulus_gpa": 52.897, "electronic_dielectric_constant": 3.593, "hse06_gap_between_levels_at_gamma_ev": 3.855, "failures": [], "structure_from_the_learned_potential": {"cubic_cell_side_angstrom": 10.903, "positions_angstrom": {"Al": [[8.669, 3.183, 8.162], [10.77, 7.861, 10.07], [8.093, 6.177, 8.922], [10.902, 8.029, 2.26], [4.469, 7.458, 5.774], [3.779, 0.342, 2.033], [10.472, 5.157, 9.797], [5.487, 9.675, 3.975], [3.727, 3.202, 6.958], [2.616, 8.669, 3.315], [2.447, 7.569, 0.161], [1.541, 7.207, 5.851], [4.825, 9.453, 10.327], [4.937, 4.555, 4.251], [1.7, 2.363, 1.002], [10.048, 1.575, 5.928], [2.997, 8.825, 8.052], [4.369, 3.46, 1.377], [7.774, 7.642, 3.408], [9.28, 2.473, 3.51], [5.282, 0.265, 7.982], [10.689, 4.6, 1.889], [0.75, 2.285, 8.529], [0.09, 10.03, 7.648]], "Lu": [[8.136, 10.763, 2.974], [10.14, 9.108, 5.168], [1.452, 10.522, 10.458], [2.669, 4.8, 9.64], [9.386, 1.962, 0.403], [6.508, 1.848, 5.607], [7.318, 9.115, 6.851], [6.061, 3.396, 9.153], [2.406, 0.583, 6.421], [2.287, 5.717, 2.943], [5.375, 6.97, 8.962], [10.231, 5.508, 4.537], [0.977, 0.341, 3.358], [7.916, 8.26, 0.54], [5.09, 6.902, 1.593], [7.119, 5.392, 6.067], [7.165, 4.314, 2.192], [1.762, 3.262, 4.68], [6.247, 1.212, 0.577]], "N": [[3.036, 8.961, 9.908], [0.146, 6.238, 2.589], [1.304, 3.608, 2.389], [4.487, 4.901, 2.526], [7.198, 3.434, 7.144], [0.232, 0.121, 5.814], [2.987, 7.536, 1.944], [9.236, 6.97, 10.147], [0.844, 9.095, 3.501], [7.119, 6.981, 7.569], [2.079, 0.603, 1.462]], "O": [[7.897, 2.192, 2.072], [10.051, 2.204, 7.614], [4.835, 10.498, 0.81], [3.777, 7.329, 7.409], [3.023, 3.31, 0.199], [5.929, 3.464, 0.522], [2.954, 7.678, 4.814], [1.589, 5.48, 5.074], [1.198, 0.496, 8.363], [9.257, 4.86, 8.486], [0.793, 4.001, 9.077], [9.124, 8.491, 2.358], [0.692, 8.486, 0.649], [8.589, 1.44, 4.831], [8.106, 9.113, 4.607], [3.812, 3.744, 5.294], [7.919, 10.616, 0.798], [3.766, 6.328, 10.575], [5.724, 9.479, 8.789], [5.245, 6.011, 5.217], [1.066, 6.459, 10.014], [2.457, 1.337, 4.448], [10.067, 1.133, 2.584], [6.26, 0.318, 3.848], [6.542, 3.826, 4.247], [5.464, 1.279, 9.477], [0.538, 1.801, 10.504], [9.285, 4.149, 2.936], [2.005, 2.671, 7.083], [1.481, 8.692, 7.078], [4.581, 1.694, 6.881], [6.659, 5.446, 9.712], [4.185, 4.264, 8.269], [10.713, 7.18, 5.724], [3.805, 10.0, 3.372], [7.318, 6.48, 1.922], [10.509, 3.032, 4.91], [3.751, 10.27, 7.447], [5.451, 8.846, 5.512], [5.852, 8.05, 10.846], [6.231, 8.502, 2.85], [10.877, 9.411, 9.318], [10.019, 4.181, 0.332], [8.128, 2.491, 9.737], [4.615, 1.872, 2.072], [6.742, 0.25, 6.961], [9.401, 9.445, 7.14], [8.27, 6.339, 4.527]]}}, "structure_relaxed_by_dft": {"cubic_cell_side_angstrom": 10.875, "positions_angstrom": {"Al": [[8.634, 3.156, 8.13], [10.769, 7.849, 10.014], [8.061, 6.137, 8.889], [10.866, 8.014, 2.246], [4.441, 7.441, 5.748], [3.773, 0.336, 2.054], [10.386, 5.151, 9.796], [5.469, 9.645, 3.971], [3.723, 3.251, 6.937], [2.595, 8.657, 3.321], [2.447, 7.545, 0.155], [1.566, 7.168, 5.912], [4.846, 9.437, 10.29], [4.948, 4.554, 4.205], [1.688, 2.363, 1.007], [10.001, 1.549, 5.913], [2.993, 8.805, 8.034], [4.349, 3.452, 1.362], [7.762, 7.628, 3.379], [9.239, 2.456, 3.483], [5.268, 0.289, 7.964], [10.654, 4.592, 1.891], [0.736, 2.299, 8.513], [0.086, 10.037, 7.629]], "Lu": [[8.141, 10.712, 2.956], [10.103, 9.011, 5.192], [1.476, 10.494, 10.444], [2.634, 4.786, 9.589], [9.354, 1.851, 0.378], [6.451, 1.865, 5.537], [7.261, 9.109, 6.876], [6.034, 3.374, 9.11], [2.425, 0.605, 6.433], [2.295, 5.733, 2.961], [5.317, 6.862, 8.951], [10.226, 5.45, 4.568], [0.962, 0.333, 3.394], [7.928, 8.242, 0.478], [5.087, 6.894, 1.583], [7.102, 5.395, 6.03], [7.19, 4.309, 2.113], [1.777, 3.249, 4.639], [6.234, 1.211, 0.591]], "N": [[3.068, 8.924, 9.88], [0.133, 6.231, 2.607], [1.297, 3.612, 2.384], [4.456, 4.893, 2.497], [7.173, 3.429, 7.091], [0.237, 0.111, 5.81], [2.978, 7.544, 1.94], [9.251, 6.911, 10.089], [0.819, 9.059, 3.51], [7.07, 6.951, 7.561], [2.07, 0.605, 1.48]], "O": [[7.879, 2.177, 2.065], [10.019, 2.183, 7.595], [4.839, 10.443, 0.834], [3.71, 7.282, 7.366], [3.005, 3.299, 0.186], [5.9, 3.442, 0.496], [2.925, 7.656, 4.803], [1.608, 5.455, 5.11], [1.216, 0.514, 8.355], [9.21, 4.824, 8.459], [0.738, 4.007, 9.073], [9.095, 8.488, 2.325], [0.688, 8.475, 0.64], [8.551, 1.428, 4.805], [8.074, 9.094, 4.582], [3.852, 3.722, 5.26], [7.962, 10.617, 0.744], [3.752, 6.287, 10.576], [5.766, 9.511, 8.769], [5.232, 6.022, 5.154], [1.1, 6.467, 9.979], [2.503, 1.324, 4.446], [10.048, 1.123, 2.564], [6.239, 0.313, 3.794], [6.554, 3.838, 4.197], [5.382, 1.281, 9.47], [0.544, 1.798, 10.477], [9.263, 4.138, 2.953], [2.01, 2.718, 7.103], [1.469, 8.688, 7.086], [4.555, 1.727, 6.9], [6.665, 5.408, 9.731], [4.211, 4.35, 8.217], [10.704, 7.1, 5.824], [3.792, 9.966, 3.383], [7.332, 6.484, 1.896], [10.493, 2.989, 4.895], [3.771, 10.233, 7.432], [5.425, 8.831, 5.517], [5.854, 8.019, 10.783], [6.197, 8.458, 2.864], [10.83, 9.419, 9.304], [9.946, 4.158, 0.357], [8.082, 2.454, 9.696], [4.595, 1.872, 2.067], [6.7, 0.286, 6.912], [9.353, 9.445, 7.153], [8.29, 6.361, 4.517]]}}, "run_times": ["melt and quench on the learned potential PET-MAD-S 1.6 (with VASP's single points, to correct its pressure), 6 runs (97 to 102 atoms): 7,724 to 9,796 s each on 4 vCPUs (AMD EPYC).", "r²SCAN+rVV10 relaxation in VASP, 6 runs (97 to 102 atoms): 1,129 to 4,183 s each on 16 vCPUs (AMD EPYC, Intel Xeon).", "r²SCAN response to a field in VASP, 4 runs (97 to 102 atoms): 2,115 to 3,963 s each on 16 vCPUs (AMD EPYC, Intel Xeon).", "r²SCAN+rVV10 force constants in VASP, 4 runs (97 to 102 atoms): 781 to 1,633 s each on 16 vCPUs (AMD EPYC).", "r²SCAN+rVV10 elastic constants in VASP, 6 runs (97 to 102 atoms): 1,300 to 2,760 s each on 16 vCPUs (AMD EPYC, Intel Xeon).", "HSE06 levels in VASP, 4 runs (97 to 102 atoms): 319 to 799 s each on 16 vCPUs (AMD EPYC, Intel Xeon).", "r²SCAN optical spectrum in VASP, 4 runs (97 to 102 atoms): 948 to 1,978 s each on 16 vCPUs (AMD EPYC, Intel Xeon)."]}